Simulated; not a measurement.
{"formula": "Mg3Cu4Al2", "space_group": "C2/m", "property": "electric field gradients and quadrupole couplings", "method": {"name": "r²SCAN", "program": "dft", "known_error": "In our tests on 74 crystals, 83 quadrupole couplings of various elements lay typically 10% from the measured ones, and within 25% four times in five, though small ones can be far off."}, "notes": ["The gradients are for atoms at rest. Vzz is the tensor's principal value of largest size. A coupling is the size of eQVzz/h, for the isotope's tabulated quadrupole moment Q (Stone, IAEA, INDC(NDS)-0833, 2021). A site's number counts its element's sites in the structure's order."], "caution": "Some of these results are doubtful; see the notes after them.", "values": {"sites": {"Mg1": {"Vzz_1e21_V_per_m2": -1.68, "asymmetry": 0.2, "isotope": "25Mg", "quadrupole_coupling_size_MHz": 8.09, "highest_NQR_line_MHz": 2.41}, "Mg2": {"Vzz_1e21_V_per_m2": -1.02, "asymmetry": 0.48, "isotope": "25Mg", "quadrupole_coupling_size_MHz": 4.91, "highest_NQR_line_MHz": 1.41}, "Cu1": {"Vzz_1e21_V_per_m2": -4.68, "asymmetry": 0.9, "Vzz_axis": "towards a neighbouring Cu", "isotope": "63Cu", "quadrupole_coupling_size_MHz": 24.9, "highest_NQR_line_MHz": 14.0}, "Cu2": {"Vzz_1e21_V_per_m2": 4.46, "asymmetry": 0.32, "Vzz_axis": "towards a neighbouring Mg", "isotope": "63Cu", "quadrupole_coupling_size_MHz": 23.7, "highest_NQR_line_MHz": 12.1}, "Al": {"Vzz_1e21_V_per_m2": 4.41, "asymmetry": 0.3, "isotope": "27Al", "quadrupole_coupling_size_MHz": 15.6, "highest_NQR_line_MHz": 4.61}}}, "structure": {"cell": {"a": 9.074, "b": 4.14, "c": 7.782, "beta": 96.92}, "sites": [["Mg", "2a", 0, 0, 0], ["Mg", "4i", 0.3804, 0, 0.6093], ["Cu", "4i", 0.0883, 0, 0.6309], ["Cu", "4i", 0.2702, 0, 0.9134], ["Al", "4i", 0.3091, 0, 0.2291]], "relaxed_in": "r²SCAN", "starting_structure": "a calculated one from the Alexandria database"}, "ground_state": {"method": "r²SCAN", "program": "dft", "energy_above_hull_meV_per_atom": 103, "magnetic_order": "none"}, "notes_on_the_results": {"notes": ["By Löwdin's projections, Cu1's d orbitals hold 9.80 electrons, and dxy + dx²−y² − (dxz + dyz)/2 − dz² is +0.02, with z along the axis of Vzz; Cu2's d orbitals hold 9.78 electrons, and dxy + dx²−y² − (dxz + dyz)/2 − dz² is −0.06, with z along the axis of Vzz. These counts move charge from anions to cations, so they compare only between sites with like neighbours, and to about 0.03 electron. A positive imbalance makes Vzz more positive, but uneven p orbitals, which aren't counted, often outweigh it.", "At Mg1, Mg2 and Al, a coarser mesh of k-points may change the gradient by up to a quarter, or by 0.04 × 10²¹ V/m² where it is small.", "Where the asymmetry is near 1, Vzz's sign and axis say little.", "The remaining notes are on the crystal's structure and ground state.", "The crystal lies 103 meV per atom above another structure of this formula, one from the Materials Project in space group C2/m too but with its atoms arranged differently."]}, "run_times": {"this_property": ["r²SCAN single point with electric field gradients, 2 runs (9 atoms): 30 s (1,470 k-points) and 72 s (2,916 k-points) on 16 vCPUs (Intel Xeon).", "r²SCAN single point (9 atoms, 675 k-points): 10 s on 16 vCPUs (AMD EPYC).", "Together these used 30 vCPU-minutes."]}}